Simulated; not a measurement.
{"formula": "C26H18Br2Cl2CuN4O6S2", "space_group": "P-1", "property": "magnetic ordering temperature, exchange couplings and magnons", "method": {"name": "r²SCAN+rVV10 fit to collinear orders' energies, with a classical Monte Carlo", "program": "The DFT code and UppASD 6.0.2", "known_error": "Our tests had too few crystals with such spins to give its error."}, "notes": ["These values belong to the calculated collinear order, which may well not be the real one, and another order would have others.", "The couplings are from the energies of collinear orders, with the relaxed crystal held. 14 runs were made, in cells of up to 122 atoms. The k-meshes have 8 to 12 points.", "This fit gave KCuF₃ five times its measured temperature, so with spins on Cu its temperatures may be far too high.", "The model leaves out anisotropy, which can hold a collinear order against a small gain.", "The Curie–Weiss temperature is much rougher than an ordering temperature, and can have the wrong sign where couplings compete.", "A coupling's neighbours are the number of such pairs that an atom of its first site has, on average.", "With the same couplings, quantum spins S would have mean-field and Curie–Weiss temperatures (S + 1)/S times as large as these classical ones.", "The remaining notes are on the crystal's structure and ground state.", "Without a U, the gap in r²SCAN+rVV10 of a compound with moments on an open d shell can be several times too narrow.", "r²SCAN+rVV10 can choose the wrong magnetic order, or give one to a crystal that really has none."], "caution": "Some of these results are doubtful; see the notes after them.", "structure": {"cell": {"a": 7.886, "b": 8.114, "c": 11.703, "alpha": 95.5, "beta": 90.03, "gamma": 113.87}, "sites": [["N", "2i", 0.2381, 0.2049, 0.9897], ["N", "2i", 0.2884, 0.2695, 0.8812], ["H", "2i", 0.0754, 0.4052, 0.3567], ["H", "2i", 0.087, 0.5565, 0.1822], ["H", "2i", 0.1388, 0.6074, 0.9833], ["H", "2i", 0.1495, 0.912, 0.6338], ["H", "2i", 0.1656, 0.2335, 0.8346], ["H", "2i", 0.362, 0.919, 0.974], ["H", "2i", 0.3678, 0.1015, 0.495], ["H", "2i", 0.3927, 0.5406, 0.762], ["H", "2i", 0.4926, 0.3935, 0.0525], ["Cu", "1a", 0, 0, 0], ["C", "2i", 0.0142, 0.5813, 0.8142], ["C", "2i", 0.0199, 0.6668, 0.7157], ["C", "2i", 0.1384, 0.6723, 0.9066], ["C", "2i", 0.1463, 0.8439, 0.7095], ["C", "2i", 0.2109, 0.0645, 0.2155], ["C", "2i", 0.2233, 0.0247, 0.3299], ["C", "2i", 0.266, 0.8496, 0.9019], ["C", "2i", 0.2683, 0.9337, 0.8032], ["C", "2i", 0.3554, 0.2264, 0.1842], ["C", "2i", 0.3643, 0.134, 0.4077], ["C", "2i", 0.3659, 0.2806, 0.0713], ["C", "2i", 0.4969, 0.7085, 0.6267], ["C", "2i", 0.4996, 0.3376, 0.264], ["O", "2i", 0.0749, 0.9574, 0.1461], ["O", "2i", 0.4178, 0.223, 0.6928], ["O", "2i", 0.4236, 0.7915, 0.1258], ["S", "2i", 0.4101, 0.1656, 0.8054], ["Br", "2i", 0.0316, 0.8144, 0.3769], ["Cl", "2i", 0.3194, 0.5722, 0.5287]], "relaxed_in": "r²SCAN+rVV10", "starting_structure": "a measured one from the Crystallography Open Database"}, "values": {"curie_temperature_K": null, "mean_field_temperature_K": null, "curie_weiss_temperature_K": -3.0, "model_keeps_the_order": false, "magnon_bandwidth_meV": null, "mean_spins_with_what_they_induce_μB": {"Cu": 1.0}, "chief_couplings": [{"pair": "Cu–Cu", "distance_Å": 7.89, "neighbours": 2, "J_meV": 0.0}, {"pair": "Cu–Cu", "distance_Å": 8.11, "neighbours": 2, "J_meV": 0.0}, {"pair": "Cu–Cu", "distance_Å": 8.73, "neighbours": 2, "J_meV": -0.39}, {"pair": "Cu–Cu", "distance_Å": 11.7, "neighbours": 2, "J_meV": 0.0}]}, "ground_state": {"method": "r²SCAN+rVV10", "program": "dft", "energy_above_hull_meV_per_atom": 362, "magnetic_order": "ferromagnetic", "kind_of_order_is_decided_in_this_method": false}, "notes_on_the_results": {"notes": ["They are fitted to E = −Σ J e·e over pairs of unit vectors, so a positive J favours parallel spins. There are 4 couplings, out to 11.7 Å, which take in those of longer bonds. The fit misses the energies by 0.00 meV per spin, where those energies span 0.79 meV per spin. One of the orders lies 0.78 meV per spin below the calculated order.", "All of one atom's couplings add up to: Cu −0.78 meV.", "Cooled in UppASD, the model ends in another collinear order, 0.78 meV per spin below this order. In that state the Cu–Cu pairs at 8.73 Å that are parallel in this order have a mean cosine of −1.00, and the Cu–Cu pairs at 11.70 Å that are parallel in this order have a mean cosine of −1.00.", "In a classical Monte Carlo (UppASD) the cooled state orders at 0.54 K, against 3.1 K in mean field. Since that state isn't the collinear order that was calculated, neither of its temperatures is given as a value. Its couplings of over a twentieth of the strongest join the spins only into chains. The Monte Carlo's figure then rests on what little holds the order together, and on the shape of the sample that was simulated, so it isn't given as a value. Whether and where the real crystal orders would also depend on quantum fluctuations and on the anisotropy, which is left out.", "The remaining notes are on the crystal's structure and ground state.", "The magnetic order is undecided, since the lowest states are too close to rank with confidence. The spins lie 7.9 Å or more apart and hardly couple, so they would be paramagnetic at all but the lowest temperatures.", "The gap depends on the order: in r²SCAN+rVV10 and on the same k-points, another state, with opposed spins and no net moment, has a gap that is 0.08 eV wider."]}, "run_times": {"this_property": ["r²SCAN+rVV10 single point, 14 runs (122 atoms, spin-polarised): from 19 s to 74 s (both of those: 8 k-points) on 16 vCPUs, summing to 8.3 min.", "UppASD, classical Heisenberg Monte Carlo temperature scan with the model's ground state (1 spin and 4 couplings per cell, supercells of some thousands of spins): 23 s on 16 vCPUs (AMD EPYC).", "Together these used 2.3 vCPU-hours."]}}